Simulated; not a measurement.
{"series": "A dangling bond takes a halogen from a molecule (the etchant: SF₄; the atom's end groups: none; the atom's bonds to the solid: 3)", "what_changes": "the surface and its site", "about": "These values are gathered from the members' own records, and the series may have further members that aren't given here. A pair of members is compared in the methods that have both. The methods disagree on it if two put it in opposite orders, each by more than any stated margin, and it's otherwise too close to tell if one is within that margin. Signs are counted likewise. A percentage is null where the mean size is within the margin. Agreement between methods doesn't show that they're right.", "quantities": [{"quantity": "the barrier from the lowest earlier minimum on the surface to the saddle, in eV", "methods_and_checks": ["Plane-wave PAW DFT on slabs in the DFT code, with no zero-point terms. A learned potential proposed the structures, r²SCAN+rVV10 converged them, and any other method is a single point on those. For five abstractions of H from silanes and germane by H or Br atoms in the gas, whose measured activation energies are 0.03 to 0.22 eV, r²SCAN+rVV10 and HSE06-D3(BJ) gave no barrier, and CCSD(T) on r²SCAN+rVV10's paths was 67% too low, so all missed our mark. RPBE has no dispersion term, so can put a state that dispersion binds, as it does a large adsorbed molecule, far too high. The methods' agreement is therefore also counted without it. A value “on a cluster” is a hybrid's on the slab, corrected to the named method on a cluster that is cut from it, and so isn't independent of that hybrid's."], "members": [{"member": "Si(100)-(2×1), with one Cl on each dimer atom; site 1; (*Si)₂(*SiCl)Si", "note": "Its own record lists a doubt.", "r²SCAN+rVV10": 0.28, "HSE06-D3(BJ)": 0.21, "rev-vdW-DF2": 0.14, "RPBE": -0.15}, {"member": "Si(111), with one F on each top Si atom; site 1; (*Si)₃Si", "note": "Its own record lists a doubt.", "r²SCAN+rVV10": 0.15, "CCSD(T) on a cluster": 0.4, "HSE06-D3(BJ)": 0.26, "rev-vdW-DF2": 0.04, "RPBE": 0.11, "ωB97M-V on a cluster": 0.32}], "agreement": {"margin": 0.03, "all methods but RPBE and CCSD(T) on a cluster and ωB97M-V on a cluster": {"on_each_member's_sign": {"agree": 2, "disagree": 0}, "on_each_pair's_order": {"agree": 0, "disagree": 1}}, "all methods": {"on_each_member's_sign": {"agree": 1, "disagree": 1}, "on_each_pair's_order": {"agree": 0, "disagree": 1}}, "HSE06-D3(BJ) against r²SCAN+rVV10": {"on_each_member's_sign": {"agree": 2, "disagree": 0}, "on_each_pair's_order": {"agree": 0, "disagree": 1}, "mean_difference": 0.02, "mean_absolute_difference_as_percent_of_the_mean_size": 41.9, "mean_absolute_difference_in_changes_between_members_as_percent_of_their_mean_size": 138.5}, "rev-vdW-DF2 against r²SCAN+rVV10": {"on_each_member's_sign": {"agree": 2, "disagree": 0}, "on_each_pair's_order": {"agree": 1, "disagree": 0}, "mean_difference": -0.125, "mean_absolute_difference_as_percent_of_the_mean_size": 58.1, "mean_absolute_difference_in_changes_between_members_as_percent_of_their_mean_size": 23.1}, "RPBE against r²SCAN+rVV10": {"on_each_member's_sign": {"agree": 1, "disagree": 1}, "on_each_pair's_order": {"agree": 0, "disagree": 1}, "mean_difference": -0.235, "mean_absolute_difference_as_percent_of_the_mean_size": 109.3, "mean_absolute_difference_in_changes_between_members_as_percent_of_their_mean_size": 300.0}}}, {"quantity": "the largest rise on the whole way from the reactants to the products, any desorption included, in eV", "methods_and_checks": ["Plane-wave PAW DFT on slabs in the DFT code, with no zero-point terms. A learned potential proposed the structures, r²SCAN+rVV10 converged them, and any other method is a single point on those. For five abstractions of H from silanes and germane by H or Br atoms in the gas, whose measured activation energies are 0.03 to 0.22 eV, r²SCAN+rVV10 and HSE06-D3(BJ) gave no barrier, and CCSD(T) on r²SCAN+rVV10's paths was 67% too low, so all missed our mark. RPBE has no dispersion term, so can put a state that dispersion binds, as it does a large adsorbed molecule, far too high. The methods' agreement is therefore also counted without it. A value “on a cluster” is a hybrid's on the slab, corrected to the named method on a cluster that is cut from it, and so isn't independent of that hybrid's."], "members": [{"member": "Si(100)-(2×1), with one Cl on each dimer atom; site 1; (*Si)₂(*SiCl)Si", "note": "Its own record lists a doubt.", "r²SCAN+rVV10": 0.28, "HSE06-D3(BJ)": 0.21, "rev-vdW-DF2": 0.2, "RPBE": 0.57}, {"member": "Si(111), with one F on each top Si atom; site 1; (*Si)₃Si", "note": "Its own record lists a doubt.", "r²SCAN+rVV10": 0.16, "CCSD(T) on a cluster": 0.4, "HSE06-D3(BJ)": 0.26, "rev-vdW-DF2": 0.13, "RPBE": 0.29, "ωB97M-V on a cluster": 0.32}], "agreement": {"margin": 0.03, "all methods but RPBE and CCSD(T) on a cluster and ωB97M-V on a cluster": {"on_each_member's_sign": {"agree": 2, "disagree": 0}, "on_each_pair's_order": {"agree": 0, "disagree": 1}}, "all methods": {"on_each_member's_sign": {"agree": 2, "disagree": 0}, "on_each_pair's_order": {"agree": 0, "disagree": 1}}, "HSE06-D3(BJ) against r²SCAN+rVV10": {"on_each_member's_sign": {"agree": 2, "disagree": 0}, "on_each_pair's_order": {"agree": 0, "disagree": 1}, "mean_difference": 0.015, "mean_absolute_difference_as_percent_of_the_mean_size": 38.6, "mean_absolute_difference_in_changes_between_members_as_percent_of_their_mean_size": 141.7}, "rev-vdW-DF2 against r²SCAN+rVV10": {"on_each_member's_sign": {"agree": 2, "disagree": 0}, "on_each_pair's_order": {"agree": 1, "disagree": 0}, "mean_difference": -0.055, "mean_absolute_difference_as_percent_of_the_mean_size": 25.0, "mean_absolute_difference_in_changes_between_members_as_percent_of_their_mean_size": 41.7}, "RPBE against r²SCAN+rVV10": {"on_each_member's_sign": {"agree": 2, "disagree": 0}, "on_each_pair's_order": {"agree": 1, "disagree": 0}, "mean_difference": 0.21, "mean_absolute_difference_as_percent_of_the_mean_size": 95.5, "mean_absolute_difference_in_changes_between_members_as_percent_of_their_mean_size": 133.3}}}, {"quantity": "the saddle's energy from the gas, in eV", "methods_and_checks": ["Plane-wave PAW DFT on slabs in the DFT code, with no zero-point terms. A learned potential proposed the structures, r²SCAN+rVV10 converged them, and any other method is a single point on those. For five abstractions of H from silanes and germane by H or Br atoms in the gas, whose measured activation energies are 0.03 to 0.22 eV, r²SCAN+rVV10 and HSE06-D3(BJ) gave no barrier, and CCSD(T) on r²SCAN+rVV10's paths was 67% too low, so all missed our mark. RPBE has no dispersion term, so can put a state that dispersion binds, as it does a large adsorbed molecule, far too high. The methods' agreement is therefore also counted without it. A value “on a cluster” is a hybrid's on the slab, corrected to the named method on a cluster that is cut from it, and so isn't independent of that hybrid's."], "members": [{"member": "Si(100)-(2×1), with one Cl on each dimer atom; site 1; (*Si)₂(*SiCl)Si", "note": "Its own record lists a doubt.", "r²SCAN+rVV10": -0.15, "HSE06-D3(BJ)": 0.0, "rev-vdW-DF2": -0.18, "RPBE": 0.42}, {"member": "Si(111), with one F on each top Si atom; site 1; (*Si)₃Si", "note": "Its own record lists a doubt.", "r²SCAN+rVV10": -0.21, "CCSD(T) on a cluster": 0.12, "HSE06-D3(BJ)": -0.04, "rev-vdW-DF2": -0.26, "RPBE": 0.29, "ωB97M-V on a cluster": 0.02}], "agreement": {"margin": 0.03, "all methods but RPBE and CCSD(T) on a cluster and ωB97M-V on a cluster": {"on_each_member's_sign": {"agree": 1, "disagree": 0, "too_close_to_tell": 1}, "on_each_pair's_order": {"agree": 1, "disagree": 0}}, "all methods": {"on_each_member's_sign": {"agree": 0, "disagree": 2}, "on_each_pair's_order": {"agree": 1, "disagree": 0}}, "HSE06-D3(BJ) against r²SCAN+rVV10": {"on_each_member's_sign": {"agree": 1, "disagree": 0, "too_close_to_tell": 1}, "on_each_pair's_order": {"agree": 1, "disagree": 0}, "mean_difference": 0.16, "mean_absolute_difference_as_percent_of_the_mean_size": 88.9, "mean_absolute_difference_in_changes_between_members_as_percent_of_their_mean_size": 33.3}, "rev-vdW-DF2 against r²SCAN+rVV10": {"on_each_member's_sign": {"agree": 2, "disagree": 0}, "on_each_pair's_order": {"agree": 1, "disagree": 0}, "mean_difference": -0.04, "mean_absolute_difference_as_percent_of_the_mean_size": 22.2, "mean_absolute_difference_in_changes_between_members_as_percent_of_their_mean_size": 33.3}, "RPBE against r²SCAN+rVV10": {"on_each_member's_sign": {"agree": 0, "disagree": 2}, "on_each_pair's_order": {"agree": 1, "disagree": 0}, "mean_difference": 0.535, "mean_absolute_difference_as_percent_of_the_mean_size": 297.2, "mean_absolute_difference_in_changes_between_members_as_percent_of_their_mean_size": 116.7}}}, {"quantity": "the adsorption energy, in eV", "methods_and_checks": ["Plane-wave PAW DFT on slabs in the DFT code, with no zero-point terms. A learned potential proposed the structures, r²SCAN+rVV10 converged them, and any other method is a single point on those. For five abstractions of H from silanes and germane by H or Br atoms in the gas, whose measured activation energies are 0.03 to 0.22 eV, r²SCAN+rVV10 and HSE06-D3(BJ) gave no barrier, and CCSD(T) on r²SCAN+rVV10's paths was 67% too low, so all missed our mark. RPBE has no dispersion term, so can put a state that dispersion binds, as it does a large adsorbed molecule, far too high. The methods' agreement is therefore also counted without it. A value “on a cluster” is a hybrid's on the slab, corrected to the named method on a cluster that is cut from it, and so isn't independent of that hybrid's."], "members": [{"member": "Si(100)-(2×1), with one Cl on each dimer atom; site 1; (*Si)₂(*SiCl)Si", "note": "Its own record lists a doubt. The gas is whole there, but already has a chemical bond to the surface.", "r²SCAN+rVV10": -0.43, "CCSD(T) on a cluster": 0.0, "HSE06-D3(BJ)": -0.2, "rev-vdW-DF2": -0.32, "RPBE": 0.57, "ωB97M-V on a cluster": -0.07}, {"member": "Si(111), with one F on each top Si atom; site 1; (*Si)₃Si", "note": "Its own record lists a doubt.", "r²SCAN+rVV10": -0.36, "CCSD(T) on a cluster": -0.28, "HSE06-D3(BJ)": -0.3, "rev-vdW-DF2": -0.29, "RPBE": 0.18, "ωB97M-V on a cluster": -0.29}], "agreement": {"margin": 0.03, "all methods but CCSD(T) on a cluster and RPBE and ωB97M-V on a cluster": {"on_each_member's_sign": {"agree": 2, "disagree": 0}, "on_each_pair's_order": {"agree": 0, "disagree": 1}}, "all methods": {"on_each_member's_sign": {"agree": 0, "disagree": 2}, "on_each_pair's_order": {"agree": 0, "disagree": 1}}, "HSE06-D3(BJ) against r²SCAN+rVV10": {"on_each_member's_sign": {"agree": 2, "disagree": 0}, "on_each_pair's_order": {"agree": 0, "disagree": 1}, "mean_difference": 0.145, "mean_absolute_difference_as_percent_of_the_mean_size": 36.7, "mean_absolute_difference_in_changes_between_members_as_percent_of_their_mean_size": 242.9}, "rev-vdW-DF2 against r²SCAN+rVV10": {"on_each_member's_sign": {"agree": 2, "disagree": 0}, "on_each_pair's_order": {"agree": 0, "disagree": 0, "too_close_to_tell": 1}, "mean_difference": 0.09, "mean_absolute_difference_as_percent_of_the_mean_size": 22.8, "mean_absolute_difference_in_changes_between_members_as_percent_of_their_mean_size": 57.1}, "CCSD(T) on a cluster against r²SCAN+rVV10": {"on_each_member's_sign": {"agree": 1, "disagree": 0, "too_close_to_tell": 1}, "on_each_pair's_order": {"agree": 0, "disagree": 1}, "mean_difference": 0.255, "mean_absolute_difference_as_percent_of_the_mean_size": 64.6, "mean_absolute_difference_in_changes_between_members_as_percent_of_their_mean_size": 500.0}, "RPBE against r²SCAN+rVV10": {"on_each_member's_sign": {"agree": 0, "disagree": 2}, "on_each_pair's_order": {"agree": 0, "disagree": 1}, "mean_difference": 0.77, "mean_absolute_difference_as_percent_of_the_mean_size": 194.9, "mean_absolute_difference_in_changes_between_members_as_percent_of_their_mean_size": 657.1}, "ωB97M-V on a cluster against r²SCAN+rVV10": {"on_each_member's_sign": {"agree": 2, "disagree": 0}, "on_each_pair's_order": {"agree": 0, "disagree": 1}, "mean_difference": 0.215, "mean_absolute_difference_as_percent_of_the_mean_size": 54.4, "mean_absolute_difference_in_changes_between_members_as_percent_of_their_mean_size": 414.3}}}, {"quantity": "the reaction energy, in eV", "methods_and_checks": ["Plane-wave PAW DFT on slabs in the DFT code, with no zero-point terms. A learned potential proposed the structures, r²SCAN+rVV10 converged them, and any other method is a single point on those. For five abstractions of H from silanes and germane by H or Br atoms in the gas, whose measured activation energies are 0.03 to 0.22 eV, r²SCAN+rVV10 and HSE06-D3(BJ) gave no barrier, and CCSD(T) on r²SCAN+rVV10's paths was 67% too low, so all missed our mark. RPBE has no dispersion term, so can put a state that dispersion binds, as it does a large adsorbed molecule, far too high. The methods' agreement is therefore also counted without it. A value “on a cluster” is a hybrid's on the slab, corrected to the named method on a cluster that is cut from it, and so isn't independent of that hybrid's."], "members": [{"member": "Si(100)-(2×1), with one Cl on each dimer atom; site 1; (*Si)₂(*SiCl)Si", "note": "Its own record lists a doubt.", "r²SCAN+rVV10": -1.64, "CCSD(T) on a cluster": -1.62, "HSE06-D3(BJ)": -1.57, "rev-vdW-DF2": -1.67, "RPBE": -1.69, "ωB97M-V on a cluster": -1.65}, {"member": "Si(111), with one F on each top Si atom; site 1; (*Si)₃Si", "note": "Its own record lists a doubt.", "r²SCAN+rVV10": -1.6, "CCSD(T) on a cluster": -1.59, "HSE06-D3(BJ)": -1.53, "rev-vdW-DF2": -1.65, "RPBE": -1.66, "ωB97M-V on a cluster": -1.61}], "agreement": {"margin": 0.03, "all methods but CCSD(T) on a cluster and RPBE and ωB97M-V on a cluster": {"on_each_member's_sign": {"agree": 2, "disagree": 0}, "on_each_pair's_order": {"agree": 0, "disagree": 0, "too_close_to_tell": 1}}, "all methods": {"on_each_member's_sign": {"agree": 2, "disagree": 0}, "on_each_pair's_order": {"agree": 0, "disagree": 0, "too_close_to_tell": 1}}, "HSE06-D3(BJ) against r²SCAN+rVV10": {"on_each_member's_sign": {"agree": 2, "disagree": 0}, "on_each_pair's_order": {"agree": 1, "disagree": 0}, "mean_difference": 0.07, "mean_absolute_difference_as_percent_of_the_mean_size": 4.3, "mean_absolute_difference_in_changes_between_members_as_percent_of_their_mean_size": 0.0}, "rev-vdW-DF2 against r²SCAN+rVV10": {"on_each_member's_sign": {"agree": 2, "disagree": 0}, "on_each_pair's_order": {"agree": 0, "disagree": 0, "too_close_to_tell": 1}, "mean_difference": -0.04, "mean_absolute_difference_as_percent_of_the_mean_size": 2.5, "mean_absolute_difference_in_changes_between_members_as_percent_of_their_mean_size": 50.0}, "CCSD(T) on a cluster against r²SCAN+rVV10": {"on_each_member's_sign": {"agree": 2, "disagree": 0}, "on_each_pair's_order": {"agree": 0, "disagree": 0, "too_close_to_tell": 1}, "mean_difference": 0.015, "mean_absolute_difference_as_percent_of_the_mean_size": 0.9, "mean_absolute_difference_in_changes_between_members_as_percent_of_their_mean_size": 25.0}, "RPBE against r²SCAN+rVV10": {"on_each_member's_sign": {"agree": 2, "disagree": 0}, "on_each_pair's_order": {"agree": 0, "disagree": 0, "too_close_to_tell": 1}, "mean_difference": -0.055, "mean_absolute_difference_as_percent_of_the_mean_size": 3.4, "mean_absolute_difference_in_changes_between_members_as_percent_of_their_mean_size": 25.0}, "ωB97M-V on a cluster against r²SCAN+rVV10": {"on_each_member's_sign": {"agree": 2, "disagree": 0}, "on_each_pair's_order": {"agree": 1, "disagree": 0}, "mean_difference": -0.01, "mean_absolute_difference_as_percent_of_the_mean_size": 0.6, "mean_absolute_difference_in_changes_between_members_as_percent_of_their_mean_size": 0.0}}}]}